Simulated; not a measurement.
{"formula": "Pb3GeO5", "space_group": "P2_1", "property": "Seebeck coefficient against doping and temperature", "of": {"carriers": "holes"}, "method": {"name": "Boltzmann equation at a constant relaxation time, on r²SCAN's bands with spin–orbit coupling", "program": "The DFT code and BoltzTraP2 26.3.1", "known_error": "In our only tests with gaps over 1 eV in r²SCAN, on three oxides and TiCoSb, whose gaps reach 2.2 eV, it fell short of all 14 measured coefficients, typically by a third. Our checks add no k-points between the lines that a note describes, so a value can occasionally be off by several times what they show, above all where many bands cross near an edge, as in a supercell."}, "notes": ["Each mass is that of one parabolic band with as many holes and the same conductivity or Seebeck coefficient.", "The values without an axis are for grains of all orientations side by side. In so low a symmetry the axes are the conductivity's principal ones, which are found anew at each doping and temperature.", "While one sign of carrier conducts, the coefficient depends on how the relaxation time changes with energy, and not on its length. The second set of values has scattering in proportion to the density of states, which in doped crystals missed measurements by more, nearly always falling short, and sometimes had the wrong sign.", "The highest power factor is sought among the dopings of 10¹⁷ to 10²¹ per cm³ that give the coefficient the carriers' own sign, and leave the Fermi level within 0.5 eV of the gap.", "Doping only moves the Fermi level in the static crystal's bands, which is crude at 10²¹ per cm³. Phonon drag and polarons are left out, and whether the crystal can be so doped or so heated isn't calculated.", "The remaining notes are on the crystal's structure and ground state.", "The gap in r²SCAN is typically 20 to 30% too narrow, by our tests.", "With spin–orbit coupling a gap in r²SCAN is usually too narrow, so it needn't be nearer the real one than the gap without."], "caution": "The crystal's structure or ground state is in some doubt; see the notes after the results.", "values": {"net_doping_per_cm3": [1e+18, 1e+19, 1e+20, 1e+21], "seebeck_coefficient_microvolt_per_K": {"300 K": [588, 391, 205, 74], "600 K": [695, 497, 303, 132], "900 K": [749, 551, 354, 167]}, "seebeck_coefficient_with_scattering_by_density_of_states_microvolt_per_K": {"300 K": [520, 322, 135, 14], "600 K": [616, 418, 224, 64], "900 K": [679, 481, 284, 108]}, "seebeck_coefficient_by_axis_microvolt_per_K": {"best conducting": {"300 K": [591, 394, 208, 65], "600 K": [688, 490, 294, 117], "900 K": [736, 538, 340, 151]}, "second": {"300 K": [586, 389, 204, null], "600 K": [700, 502, 308, 140], "900 K": [758, 560, 363, 178]}, "third": {"300 K": [571, 373, 188, 129], "600 K": [727, 530, 339, 186], "900 K": [793, 595, 398, 210]}}, "conductivity_over_relaxation_time_1e18_per_ohm_m_s": {"300 K": [0.016, 0.16, 1.6, 11], "600 K": [0.012, 0.12, 1.2, 9.1], "900 K": [0.0091, 0.091, 0.89, 7.6]}, "conductivity_over_relaxation_time_by_axis_1e18_per_ohm_m_s": {"best conducting": {"300 K": [0.029, 0.29, 2.8, 20], "600 K": [0.021, 0.21, 2.0, 15], "900 K": [0.015, 0.15, 1.5, 12]}, "second": {"300 K": [0.016, 0.16, 1.6, null], "600 K": [0.012, 0.12, 1.2, 9.6], "900 K": [0.0096, 0.095, 0.94, 8.2]}, "third": {"300 K": [0.0039, 0.038, 0.35, 2.2], "600 K": [0.0029, 0.029, 0.28, 2.6], "900 K": [0.0027, 0.027, 0.27, 2.6]}}, "fermi_level_below_the_valence_band_top_eV": {"300 K": [-0.11, -0.05, 0.02, 0.13], "600 K": [-0.29, -0.17, -0.05, 0.1], "900 K": [-0.5, -0.32, -0.14, 0.06]}, "conductivity_mass_in_electron_masses": {"300 K": [1.7, 1.7, 1.8, 2.6], "600 K": [2.4, 2.4, 2.4, 3.1], "900 K": [3.1, 3.1, 3.2, 3.7]}, "seebeck_mass_in_electron_masses": {"300 K": [2.1, 2.1, 2.2, 2.5], "600 K": [2.4, 2.4, 2.4, 2.5], "900 K": [2.4, 2.4, 2.4, 2.4]}, "highest_power_factor_over_relaxation_time_1e10_W_per_m_K2_s": {"300 K": 7.6, "600 K": 16, "900 K": 21}, "doping_at_that_power_factor_per_cm3": {"300 K": 3e+20, "600 K": 6e+20, "900 K": 9e+20}, "seebeck_coefficient_at_that_power_factor_microvolt_per_K": {"300 K": 130, "600 K": 162, "900 K": 179}, "gap_of_these_bands_eV": 2.59}, "structure": {"cell": {"a": 5.314, "b": 10.552, "c": 5.543, "beta": 93.17}, "sites": [["Pb", "2a", 0.0058, 0, 0.019], ["Pb", "2a", 0.0146, 0.7332, 0.4953], ["Pb", "2a", 0.476, 0.2487, 0.0526], ["Ge", "2a", 0.4758, 0.0082, 0.5536], ["O", "2a", 0.1248, 0.6936, 0.8933], ["O", "2a", 0.2, 0.5434, 0.4029], ["O", "2a", 0.3332, 0.0691, 0.8109], ["O", "2a", 0.3296, 0.0904, 0.3058], ["O", "2a", 0.4265, 0.8446, 0.5323]], "relaxed_in": "r²SCAN", "starting_structure": "a measured one from the Crystallography Open Database"}, "ground_state": {"method": "r²SCAN", "program": "dft", "energy_above_hull_meV_per_atom": 0, "magnetic_order": "none"}, "notes_on_the_results": {"notes": ["The bands have a gap of 2.59 eV, against a gap of 2.76 eV without spin–orbit coupling.", "Within 0.3 eV of their top, the valence bands have maxima at the zone-boundary point k = (0, 0, 0.5) (one valley), at the zone-boundary point k = (0.5, 0, −0.5) (one valley, in one spin–orbit branch, 0.09 eV lower) and at the zone-boundary point k = (0.5, 0.5, −0.5) (one valley, 0.17 eV lower). Here k is in the reciprocal axes of the conventional cell. Valleys with a barrier of under 15 meV between them count as one. Where the coupling parts the spins, a valley that is named for a point may lie beside it. Where two bands cross, the interpolation can make the crossing look like a valley.", "The sums count the calculated bands' states within 1.2 eV of the band edges, with BoltzTraP2's limit on the Fermi function's argument (fd._FD_XMAX) set to 60. For the second set, our script finds the mean squared velocity at each energy in bins of 0.005 meV, on up to eight randomly shifted k-meshes.", "BoltzTraP2 interpolated the bands from 1,215 k-points that symmetry leaves distinct, and misses further points near the edges by about 1 meV. The crystal's lattice planes lie up to 10.6 Å apart, so each k-point near a band edge was put on a line of 16 across the zone, at right angles to those planes. As a check, the sums were repeated with lines of half as many, and with a Fourier series that is smoother from one line to the next, each time with other random shifts. That changes the given tables of Seebeck coefficients and conductivities by 5% or less, with a coefficient's size taken as at least 86 μV/K and at most 500. Any that it changes by over 5%, or doesn't give, is null, as is an axis's coefficient wherever its conductivity is. So is any mass or power factor that rests on one, or itself changes by over 10%, or whose best doping isn't settled.", "The remaining notes are on the crystal's structure and ground state.", "Learned potentials relaxed some other structures of this formula and put them higher, and DFT didn't calculate them, so one may still be lower."]}, "run_times": {"this_property": ["r²SCAN+SOC single point with band energies, 3 runs (18 atoms, 36 k-points): from 37 s (bands at 52 k-points) to 2.1 min (bands at 172 k-points) on 16 vCPUs (AMD EPYC), summing to 4.0 min.", "r²SCAN+SOC single point with band energies, 5 runs (18 atoms, 36 k-points): from 2.2 min (bands at 189 k-points) to 5.0 min (bands at 190 k-points) on 16 vCPUs (Intel Xeon), summing to 19 min.", "BoltzTraP2, band interpolation and Boltzmann transport, 3 runs (18 atoms, 22 bands): from 29 s (648 irreducible k-points) to 38 s (1,215 irreducible k-points) on 4 vCPUs, summing to 99 s.", "BoltzTraP2, band interpolation and search for valleys (18 atoms, 22 bands, 275 irreducible k-points): 3 s on 4 vCPUs (Intel Xeon).", "Together these used 6.1 vCPU-hours."]}}